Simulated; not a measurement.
{"formula": "CsTlCl3", "space_group": "I4/m", "property": "relaxed structure and formation energy", "method": {"name": "r²SCAN+rVV10", "program": "our DFT code"}, "notes": ["A learned potential took the relaxation's first steps, and DFT finished it. No distortion of lower symmetry was looked for, except any that an order of spins or orbitals brings, so the crystal may be unstable against one.", "The values with spin–orbit coupling rest on a further run, with no atom moved. All the others leave it out. In our tests on six compounds, our DFT code and VASP differed by 0.01 eV per atom on average in the coupling's effect on the formation energy.", "The hull is built from a list of measured and predicted phases of these elements, in the same method. Most of those were relaxed by a learned potential and then loosely by DFT, which in a few left the potential's cell as it was.", "Without spin–orbit coupling, which lowers free atoms of Tl, Pb, Bi and Po, the cohesive energy is too high.", "A label such as Tl1 counts that element's sites, in the structure's order.", "The formation energy is relative to bcc Cs, hcp Tl and Cl₂ molecules.", "The gap of a halide in r²SCAN+rVV10 is typically 25 to 35% too narrow, by our tests."], "structure": {"cell": {"a": 7.719, "c": 11.247}, "sites": [["Cs", "4d", 0, 0.5, 0.25], ["Tl", "2a", 0, 0, 0], ["Tl", "2b", 0, 0, 0.5], ["Cl", "4e", 0, 0, 0.2329], ["Cl", "8h", 0.1796, 0.2843, 0]], "relaxed_in": "r²SCAN+rVV10", "before_relaxation": {"source": "a calculated one from the Open Quantum Materials Database", "space_group": "P-1", "cell": {"a": 7.836, "b": 7.841, "c": 7.853, "alpha": 60.18, "beta": 61.57, "gamma": 61.68}, "sites": [["Cs", "2i", 0.2468, 0.2532, 0.2475], ["Tl", "1a", 0, 0, 0], ["Tl", "1h", 0.5, 0.5, 0.5], ["Cl", "2i", 0.1693, 0.7273, 0.2929], ["Cl", "2i", 0.2144, 0.7408, 0.7941], ["Cl", "2i", 0.2991, 0.1626, 0.8063]]}}, "values": {"formation_energy_eV_per_atom": -1.621, "energy_above_hull_meV_per_atom": 13, "cohesive_energy_eV_per_atom": 3.03, "band_gap_eV": 1.33, "gap_is_direct": false, "least_direct_gap_eV": 1.86, "density_g_per_cm3": 4.4, "volume_Å3_per_atom": 33.5, "magnetic_order": "none", "formation_energy_with_spin_orbit_eV_per_atom": -1.595, "band_gap_with_spin_orbit_eV": 1.3, "least_direct_gap_with_spin_orbit_eV": 1.85, "dimensions_of_bonding": 3, "is_polar": false, "nearest_neighbours_Å": {"Tl–Cl": 2.6, "Cs–Cl": 3.55}, "neighbours": {"Cs": "12 Cl (4 at 3.55, 4 at 3.86 and 4 at 4.34 Å) [distorted CsCl₁₂ cuboctahedron]", "Tl1": "6 Cl (4 at 2.60 and 2 at 2.62 Å) [TlCl₆ octahedron]", "Tl2": "6 Cl (4 at 2.98 and 2 at 3.00 Å) [TlCl₆ octahedron]", "Cl1": "2 Tl at 2.62 and 3.00 Å (180° apart) and 4 Cs at 3.86 Å", "Cl2": "2 Tl at 2.60 and 2.98 Å (156° apart) and 4 Cs (2 at 3.55 and 2 at 4.34 Å)"}, "lowest_mixture_of_other_formulas": [{"formula": "Cs2TlCl5", "space_group": "Pnma", "share_of_atoms": 0.8, "formation_energy_eV_per_atom": -1.739, "structure_is_from": "the Materials Project"}, {"formula": "TlCl", "space_group": "Pm-3m", "share_of_atoms": 0.2, "formation_energy_eV_per_atom": -1.214, "structure_is_from": "the Materials Project"}], "energy_above_that_mixture_meV_per_atom": 13}, "measured": ["Measured on CsTlCl3 (perovskite): optical gap 2.5 eV (approximate value).", "Measured on CsTlCl3 (perovskite): optical gap 2.5 eV (approximate)."], "notes_on_the_results": {"notes": ["The crystal's relaxation began in space group P-1 with 10 atoms in the primitive cell, and ended within 0.03 Å of the higher symmetry of space group I4/m.", "Through its 6 Cl, each Tl shares corners with 6 Tl (Tl–Cl–Tl 156 to 180°). That count leaves out Cs.", "Another structure of this formula, one from OQMD in space group R-3, lies 1 meV per atom above the crystal, which counts as a tie, and has nearly the same volume.", "No moments survive from a start with parallel spins.", "The band gap is indirect, from the zone-boundary point k = (0, 0, 1) to the zone-boundary point k = (0.5, 0, 0.5). The least direct gap lies at a point near k = (0.5, 0.5, 0.48). Here k is in the reciprocal axes of the conventional cell."], "on_the_method": {"known_error": "On compounds with a large volume per atom in our tests, it missed measured formation enthalpies by 0.06 eV per atom and volumes by 1.7% on average. Its competing phases and elements may have used any of our builds. Put on one zero, their energies agreed within 0.13 meV per atom in nine of ten, but about one magnetic run in fifty ended in another state."}}, "run_times": {"relaxation_and_ground_state": ["The learned potential PET-MAD, first guess at the structure, which DFT may not use (10 atoms): 22 s on 4 vCPUs (Intel Xeon).", "Our DFT code, r²SCAN+rVV10 single point, 2 runs (10 atoms, 3×3×3 k-mesh): 10 s and 12 s (spin-polarised) on 4 vCPUs (Intel Xeon).", "Our DFT code, r²SCAN+rVV10 relaxation, 3 runs (10 atoms): from 3 s (3×3×3 k-mesh, 2 steps) to 14 s (3×3×3 k-mesh, 9 steps) on 16 vCPUs, summing to 22 s.", "Our DFT code, r²SCAN+rVV10 single point with band energies, 3 runs (10 atoms, 3×3×3 k-mesh): from 3 s (bands at 30 k-points) to 11 s (bands at 155 k-points) on 16 vCPUs, summing to 24 s.", "Our DFT code, r²SCAN+rVV10 single point with band energies (10 atoms, 3×3×3 k-mesh, bands at 15 k-points): 14 s on 4 vCPUs (Intel Xeon).", "Our DFT code, r²SCAN+rVV10+SOC single point with band energies (10 atoms, 3×3×3 k-mesh, bands at 11 k-points): 6 s on 16 vCPUs (AMD EPYC).", "Together these used 18 vCPU-minutes."]}}